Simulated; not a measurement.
{"formula": "Ca5As3H", "space_group": "P6_3/mcm", "property": "effective masses", "method": {"name": "r²SCAN without spin–orbit coupling or phonons, as the bare bands' conductivity masses, averaged over each edge's carriers at 300 K", "program": "The DFT code and BoltzTraP2 26.3.1", "known_error": "In our tests against HSE06 with spin–orbit coupling, r²SCAN's mean masses were 8% off for the electrons of 12 semiconductors and 13% off for the holes of nine, which were mostly too light."}, "notes": ["A carrier's mass is the harmonic mean over directions.", "The distance to the next band is the least at one k-point, among the states within 0.1 eV of the edge.", "Coordinates of k are in the reciprocal axes of the conventional cell."], "values": {"electron_mass_mₑ": 1.2, "electron_masses_by_direction_mₑ": {"in the ab plane": 2.1, "along c": 0.66}, "electron_density_of_states_mass_mₑ": 3.1, "effective_density_of_conduction_states_at_300_K_per_cm3": 1.3e+20, "conduction_bottom_at": "near k = (0.29, 0.29, 0)", "distance_to_the_next_conduction_band_eV": 0.0, "hole_mass_mₑ": 0.24, "hole_masses_by_direction_mₑ": {"in the ab plane": 0.33, "along c": 0.16}, "hole_density_of_states_mass_mₑ": 0.24, "effective_density_of_valence_states_at_300_K_per_cm3": 3e+18, "valence_top_at": "Γ", "distance_to_the_next_valence_band_eV": 1.48}, "structure": {"cell": {"a": 8.441, "c": 6.655}, "sites": [["Ca", "4d", "1/3", "2/3", 0], ["Ca", "6g", 0.2476, 0, 0.25], ["As", "6g", 0.6094, 0, 0.25], ["H", "2b", 0, 0, 0]], "relaxed_in": "r²SCAN", "starting_structure": "a calculated one from the Open Quantum Materials Database"}, "ground_state": {"method": "r²SCAN", "program": "dft", "energy_above_hull_meV_per_atom": 0, "magnetic_order": "none"}, "notes_on_the_results": {"notes": ["The remaining notes are on the crystal's structure and ground state.", "At its size, the gap in r²SCAN is typically 20 to 40% too narrow, by our tests, and can be under half the real one."]}, "run_times": {"this_property": ["r²SCAN single point with band energies, 2 runs (18 atoms, 80 k-points): 29 s (bands at 1 k-point) and 56 s (bands at 20 k-points) on 4 vCPUs (Intel Xeon).", "r²SCAN single point with band energies, 5 runs (18 atoms, 80 k-points): from 15 s (bands at 88 k-points) to 43 s (bands at 320 k-points) on 16 vCPUs, summing to 2.2 min.", "BoltzTraP2, band interpolation and Boltzmann transport (18 atoms, 6 bands, 210 irreducible k-points): 10 s on 4 vCPUs (AMD EPYC).", "Together these used 42 vCPU-minutes."]}}